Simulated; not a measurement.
{"formula": "LaTe3", "space_group": "Cmcm", "property": "barrier to an atom's migration", "of": {"atom": "La", "mechanism": "interstitial", "path": "the easiest that leads in all three directions"}, "method": {"name": "r²SCAN+rVV10 in a supercell, on paths from nudged elastic bands in the learned potential PET-MAD", "program": "The DFT code, with UPET 0.3.1 and ASE 3.30 for the paths", "known_error": ""}, "notes": ["The barrier is the least energy, above the lowest form of one isolated interstitial, at which the hops that were found join into one network in three directions. The energy to make the interstitial, its binding to other defects, and zero-point motion are left out.", "The supercell has 72 atoms and repeats every 13.2 Å, with the crystal's lattice held. The interstitial is neutral, since the crystal is a metal.", "The potential's own figures and the hops' lengths come from structures that the learned potential PET-MAD relaxed and DFT didn't. The potential was trained on r²SCAN.", "The search follows a limited number of forms and hops, and can miss a lower path.", "Fixed settings of the search for hops, unless a run says otherwise: BFGS relaxes the defect's forms to 0.015 eV/Å or for 150 steps, whichever comes first. Each hop is first relaxed halfway along, in up to 5 of the roomiest ways past the atoms in between. Only hops that may bear on a barrier, and a few more, get a band, by one of those ways. Another way gets one only if its middle lies below that band's top, so a lower way can be missed. A band starts with 5 to 9 images between its ends, and has springs of 1 eV/Å² and the improved tangent. FIRE moves it to 0.3 eV/Å or for 25 steps, and then, with its top image climbing and looser limits for the others, to 0.04 eV/Å or for 80 steps. A band that passes a resting place is split there. A top image that hasn't settled is then moved on its own, by BFGS. A hop is given up if its ends relax to other places, if over 0.12 eV/Å is left on its top image, or if an atom jumps over 2.2 Å between images. In a larger cell BFGS relaxes each form and saddle to 0.01 eV/Å or for 110 steps, with a saddle kept from moving along its unstable mode, or along its band if none is found. It counts as lost there if its fastest atom's distance to one of its 4 nearest neighbours changes by over 0.3 Å. Any band still running 120 minutes into the search is stopped, and so is any relaxation at 180 minutes.", "Fixed settings of the denser bands in PET-MAD: up to 12 hops that still have no saddle, and may decide the easiest path or the barrier that was asked for, get such bands from two starts, and keep the lower. Those have 7 to 35 images between their ends, whatever number the run has set, and springs of 5 eV/Å². FIRE moves them whole for up to 250 steps, and only then do their top images climb, by BFGS. They are given up 220 minutes into the search, and in this potential the search's other two limits on time are 180 minutes longer than usual.", "Fixed settings of DFT's correction of a hop: it takes up to 10 quasi-Newton steps, which start from the potential's force constants and move no atom over 0.2 Å. They end once the next is predicted to change the energy by under 0.02 eV, or 0.06 after the last that is allowed, and that change is added. A saddle whose first forces reach 0.15 eV/Å (rms) is also tested by a step off it, if any step is left.", "The values leave out spin–orbit coupling."], "caution": "Some of these results are doubtful; see the notes after them.", "structure": {"cell": {"a": 4.432, "b": 26.629, "c": 4.384}, "sites": [["La", "4c", 0, 0.1693, 0.25], ["Te", "4c", 0, 0.2956, 0.25], ["Te", "4c", 0, 0.5709, 0.25], ["Te", "4c", 0, 0.9295, 0.25]], "relaxed_in": "r²SCAN+rVV10", "starting_structure": "a calculated one from the Materials Project"}, "values": {"barrier_in_all_three_directions_eV": 4.25, "hops_calculated_in_DFT": [{"between": "form B and form C", "atoms_move_by_Å": [4.37, 1.66], "saddle_above_the_lowest_form_eV": 3.8}, {"between": "form C and form C", "length_Å": 3.26, "saddle_above_the_lowest_form_eV": 4.25}], "energy_above_the_lowest_form_eV": {"form A": 0.0, "form B": 0.09}, "neighbours_of_the_moving_atom": {"at_the_limiting_saddle": "2 Te at 2.84 Å, 2 more Te at 3.38 Å and 2 La at 3.39 Å", "nearest_other_atom_there": "Te at 3.40 Å"}, "by_the_learned_potential_alone": {"barrier_in_all_three_directions_without_size_correction_eV": 4.4, "energies_along_the_limiting_hop_without_size_correction_eV": [3.51, 3.61, 3.89, 4.22, 4.4, 4.19, 3.86, 3.59, 3.49], "limiting_hop_bows_by_Å": 0.0}}, "ground_state": {"method": "r²SCAN+rVV10", "program": "dft", "energy_above_hull_meV_per_atom": 0, "magnetic_order": "none"}, "notes_on_the_results": {"notes": ["As the potential relaxes it in this supercell, without DFT, the interstitial can rest in several forms. Form A is at (0.46, 0.01, 0.75), with 5 Te at 2.95 to 3.17 Å. Form B, which is 0.10 eV higher, is at (0.00, 0.01, 0.20), with 5 Te at 2.94 to 3.16 Å, 4 more Te at 3.52 to 3.94 Å and 1 La at 4.40 Å. Form C, which is 3.50 eV higher, is at (0.50, 0.73, 0.25), with 5 Te at 2.85 to 3.10 Å and 1 La at 2.97 Å (1 atom of Te has moved 1.1 Å).", "The path also needs 1 other kind of hop, with a lower saddle, which this calculation left to the potential. As the potential relaxes it, form B has equivalent places 0.5 Å apart, which the search counts as one. No saddle was sought for the step between them, so if the path needs that step, the barrier may be higher.", "The barrier isn't corrected for the strain between the defect and its periodic copies, which is often worth 0.1 eV. The potential's correction, from a cell of 288 atoms (19.9 Å), wasn't applied, since not every form and saddle could be followed into that cell.", "On the potential's interstitial and saddle, r²SCAN+rVV10 found forces of 0.11 eV/Å (rms). Relaxing them in r²SCAN+rVV10 moved atoms by up to 0.18 Å. That took 2 steps for the interstitial and 4 steps for the saddle.", "Of 14 candidate hops, the potential has a finished band for each. With no correction for the cell's size, it has the limiting hop's top at 4.40 eV. The lowest hops that this calculation left to the potential are one from form A to form A, of 2.23 Å, with its top at 0.23 eV; one from form B to form B, of 1.75 Å, at 0.29 eV; one from form A to form B, of 2.06 Å, at 0.35 eV.", "The easiest path, which crosses the crystal along c, takes 0.10 eV with a size correction, by a calculation that rests partly on structures which only the potential relaxed.", "The potential's own barrier is rough, as any over 3 eV is, since a potential learns few cells that are so squeezed. To the potential this lattice is squeezed, with a mean pressure of 1.0 GPa, which can shift its own values.", "In the supercell the potential has 0.23 eV for the saddle that limits its own easiest path, and on the same structures, with no atom moved, a second potential, PET-OMat, has 0.35 eV."]}, "run_times": {"this_property": ["The learned potential PET-MAD, relaxations and nudged elastic bands for an interstitial's hops, then single points of the smaller cell in PET-OMat (73 atoms, at least 14 paths, minima and saddles relaxed again with 289 atoms): 1.7 h on 16 vCPUs (AMD EPYC).", "The learned potential PET-MAD, finite-difference Hessian to precondition DFT's steps, 4 runs (73 atoms): 39 to 44 s each on 4 vCPUs (Intel Xeon), summing to 2.8 min.", "r²SCAN+rVV10 single point, 14 runs (73 atoms, 36 k-points): 1.8 to 7.8 min each on 16 vCPUs, summing to 60 min.", "Together these used 43 vCPU-hours."]}}